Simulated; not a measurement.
{"formula": "Mg5Ag6", "space_group": "Immm", "property": "Bader charges", "method": {"name": "r²SCAN, with Bader's analysis of the density", "program": "our DFT code", "known_error": "In our tests on over 100 crystals, our DFT code's and VASP's mean charges of an element differed by 0.01 e in the median, and by about 0.3 e at most, in perchlorates, where our DFT code's match a calculation with all the electrons."}, "notes": ["Sites are numbered by element in the order of the structure's list, and are given only where an element's atoms differ by 0.05 e or more.", "A Bader charge is not an oxidation state: in a salt it's usually smaller, and in an alloy it also counts how the atoms share the space.", "Our own script averages the atoms' charges, and gives any maximum of the density on a bond between two like atoms of a non-metal or metalloid to those atoms.", "Electrons between the atoms, as in an electride, count as an atom's unless the density has a maximum there."], "values": {"mean_charges_e": {"Mg": 1.53, "Ag": -1.28}, "charges_of_unlike_sites_e": {"Ag1": -0.98, "Ag2": -1.43}, "mean_basin_volumes_Å3": {"Mg": 6.5, "Ag": 28.9}}, "structure": {"cell": {"a": 4.624, "b": 6.501, "c": 13.693}, "sites": [["Mg", "2a", 0, 0, 0], ["Mg", "4i", 0, 0, 0.3131], ["Mg", "4j", 0.5, 0, 0.1628], ["Ag", "4h", 0, 0.2204, 0.5], ["Ag", "8l", 0, 0.2799, 0.1462]], "relaxed_in": "r²SCAN", "starting_structure": "a calculated one from the Alexandria database"}, "ground_state": {"method": "r²SCAN", "program": "our DFT code", "energy_above_hull_meV_per_atom": 89, "magnetic_order": "none"}, "run_times": {"this_property": ["Our DFT code, r²SCAN single point with Bader charges (11 atoms, 432 k-points): 54 s on 4 vCPUs (Intel Xeon)."]}}